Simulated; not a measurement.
{"formula": "Cs2Sn2ICl5", "space_group": "Amm2", "property": "refractive index and optical absorption", "method": {"name": "r²SCAN+rVV10 by independent particles, moved to HSE06's gap, without excitons, local fields, phonons or spin–orbit coupling", "program": "dft", "known_error": "In our tests on 54 crystals with direct gaps over 1.2 eV, it missed the refractive index measured below the gap by 3% on average, while Abbe numbers were about a quarter too high, and absorption near the edge was often only half the measured."}, "notes": ["If p, d or f levels of I form a band edge, spin–orbit coupling mixes them, which can shrink the spread between polarisations.", "The onsets share the error of HSE06's gap. In our tests on 31 oxides and halides of Zn, Cd, Ga, In, Ge, Sn or Sb, HSE06's gap was nearly always narrower than the measured one, by 0.55 eV on average.", "If this is a halide perovskite, its gap with the coupling is far too narrow: in our tests by 0.5 eV with germanium, and in static cubic cells by 1.1 to 2.1 with tin and 1.5 with lead.", "Coordinates of k are in the reciprocal axes of the conventional cell.", "The remaining notes are on the crystal's structure and ground state.", "The gap of a halide in r²SCAN+rVV10 is typically 25 to 35% too narrow, by our tests.", "With spin–orbit coupling a gap in r²SCAN+rVV10 is usually too narrow, so it needn't be nearer the real one than the gap without."], "caution": "Some of these results are doubtful; see the notes after them.", "values": {"refractive_index_at_long_wavelengths": 2.18, "electronic_permittivity": 4.73, "refractive_index_at_589_nm": 2.49, "refractive_index_at_589_nm_by_polarisation": {"along a": 2.41, "along b": 2.83, "along c": 2.21}, "birefringence_at_long_wavelengths": 0.399, "birefringence_at_589_nm": 0.619, "abbe_number": null, "onset_of_direct_absorption_at_1_per_μm_eV": 1.58, "onset_above_band_gap_eV": 0.04, "onset_of_direct_absorption_at_10_per_μm_eV": 2.36, "direct_absorption_at_589_nm_per_μm": 6.6, "efficiency_of_an_ideal_solar_cell_0.5_μm_thick_by_direct_absorption_percent": 29.4}, "structure": {"cell": {"a": 5.549, "b": 11.735, "c": 11.133}, "sites": [["Cs", "2a", 0, 0, 0], ["Cs", "2a", 0, 0, 0.4667], ["Sn", "4e", 0.5, 0.2343, 0.2276], ["I", "2b", 0.5, 0, 0.7562], ["Cl", "2b", 0.5, 0, 0.1979], ["Cl", "4d", 0, 0.2215, 0.2301], ["Cl", "4e", 0.5, 0.2054, 0.4564]], "relaxed_in": "r²SCAN+rVV10", "starting_structure": "a calculated one, made by putting other elements into a structure from the Materials Project or the Crystallography Open Database and relaxing it with the learned potential PET-OMat"}, "ground_state": {"method": "r²SCAN+rVV10", "program": "dft", "energy_above_hull_meV_per_atom": 31, "magnetic_order": "none"}, "notes_on_the_results": {"notes": ["Every transition is moved up by 0.32 eV, which makes the least direct gap 1.55 eV, as in HSE06. That is also its band gap.", "The transition across r²SCAN+rVV10's least direct gap, at the zone-boundary point k = (0.5, 0, 0), is allowed: its Kane energy 2|p|²/m is 3.66 eV, as a mean over polarisations (0.00 along a, 11 along b and 0.00 along c).", "Some polarisation reaches 1 per μm at 1.55 eV, and at 2.08 eV all of them do, a spread of 0.53 eV. By axis, it is first reached at 1.75 eV along a, 1.55 eV along b and 2.08 eV along c.", "Up to 9 eV, the mean ε₂, smoothed by 0.1 eV, has peaks of 3.7 at 3.5 eV and 2.8 at 6.2 eV.", "Light of 589 nm lies above the direct gap, so the index there is the real part of a complex one, which we haven't tested and which can change fast with the wavelength. The mean index rises by 0.0258 from 656 to 486 nm, for an Abbe number of 57.7, which doesn't count, since the crystal absorbs at or near those wavelengths.", "Sunlight (AM1.5G) offers 27.4 mA/cm² above the band gap of 1.55 eV, of which a film 500 nm thick on a mirror, with no reflection at its front, absorbs 25.6. With only the radiative loss of a perfect absorber with that gap, a film's efficiency would be 29.4%.", "Spin–orbit coupling, which is left out, narrows the least direct gap by 0.17 eV, and may move the onsets by as much. The absorption at 589 nm could then be much stronger.", "The remaining notes are on the crystal's structure and ground state.", "The crystal's relaxation moved far from the starting structure."]}, "run_times": {"this_property": ["HSE06 single point with band energies (10 atoms, 54 k-points, bands at 3 k-points): 17 s on 16 vCPUs (AMD EPYC).", "r²SCAN+rVV10 single point with independent-particle optics (10 atoms, 48 k-points, 12-point k-mesh for the optics, 111 bands, k·p interpolation between the k-points): 20 s on 4 vCPUs (AMD EPYC).", "r²SCAN+rVV10 single point with independent-particle optics (10 atoms, 48 k-points, 1 k-point for the optics, 18 empty bands): 18 s on 4 vCPUs (AMD EPYC).", "Together these used 7.1 vCPU-minutes."]}}